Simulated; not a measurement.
{"formula": "Bi2TeSe2", "space_group": "R3m", "property": "surface energy and band edges", "of": {"face": "(0 0 0 1)", "terminations": ["Se, with Bi at 1.52 Å beneath it as cut", "Te, with Bi at 1.79 Å beneath it as cut"]}, "method": {"name": "r²SCAN+rVV10 on a slab", "program": "dft"}, "notes": ["The cut breaks no bond between nearest neighbours.", "The slab's two sides differ, so its energy and stress are their means, and any pair of numbers is in the order of the terminations.", "The slab is bare and stoichiometric. A learned potential (PET-OMat) chose its cut.", "The values leave out spin–orbit coupling.", "The remaining notes are on the crystal's structure and ground state.", "The ground state's two gaps alone don't show whether spin–orbit coupling has inverted the bands.", "Without spin–orbit coupling, the gap in r²SCAN+rVV10 of a compound of Pb, Bi or Po can be far wider than the real one, as it is in PbTe and Bi₂Te₃.", "With spin–orbit coupling a gap in r²SCAN+rVV10 is usually too narrow, unless the bands are inverted, so it needn't be nearer the real one than the gap without."], "caution": "Some of these results are doubtful; see the notes after them.", "values": {"mean_surface_energy_J_per_m2": null, "ionisation_energy_eV": null, "electron_affinity_eV": null}, "structure": {"cell": {"a": 4.223, "c": 30.063}, "sites": [["Bi", "3a", 0, 0, 0], ["Bi", "3a", 0, 0, 0.2074], ["Te", "3a", 0, 0, 0.3927], ["Se", "3a", 0, 0, 0.6028], ["Se", "3a", 0, 0, 0.8235]], "relaxed_in": "r²SCAN+rVV10", "starting_structure": "a calculated one from the Materials Project", "slab": {"atoms": 15, "thickness_A": 30.1, "surface_cell": {"a": 4.22, "b": 4.22, "gamma": 120.0}}}, "ground_state": {"method": "r²SCAN+rVV10", "program": "dft", "energy_above_hull_meV_per_atom": 1, "magnetic_order": "none"}, "notes_on_the_results": {"notes": ["As cut, the slab seems to have an electric field inside, from a polar cut or from charge that passes between its sides, and it wasn't relaxed. Another termination of this face needn't have one. Such a field tilts a slab's levels, and makes its energy depend on its thickness. So its figures are unreliable, and none is given as a value.", "The remaining notes are on the crystal's structure and ground state.", "Learned potentials relaxed some other structures of this formula and put them higher, and DFT didn't calculate them, so one may still be lower."], "on_the_method": {"known_error": "None applies, since it gives no value."}}, "run_times": {"this_property": ["The learned potential PET-OMat, first guess at the structure, which DFT may not use (5 atoms): 14 s on 4 vCPUs (AMD EPYC).", "The learned potential PET-OMat, screening and relaxations of candidate slabs (at most 128 atoms, 14 faces): 80 s on 16 vCPUs (Intel Xeon).", "r²SCAN+rVV10 single point, 2 runs: 15 s (5 atoms, 196 k-points) and 25 s (15 atoms, 49 k-points, cell with vacuum) on 4 vCPUs (AMD EPYC).", "r²SCAN+rVV10 single point with band energies, 2 runs (5 atoms, bands at 1 k-point): 8 s (121 k-points) and 8 s (100 k-points) on 4 vCPUs (AMD EPYC).", "HSE06 single point with band energies (5 atoms, 100 k-points, bands at 3 k-points): 27 s on 16 vCPUs (AMD EPYC).", "Together these used 33 vCPU-minutes."]}}